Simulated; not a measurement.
{"formula": "Li3Pb2NpSe6", "space_group": "C2/m", "property": "orbital make-up of the electronic states", "method": {"name": "r²SCAN+rVV10, with Löwdin's projections of the states", "program": "our DFT code", "known_error": "In our tests on 61 crystals, our DFT code and VASP agreed within 0.05 eV on a centre and 1 point on a share nine times in ten, but another choice of orbitals often changes a share by 10 to 60% of itself, and typically moves a centre by 0.1 eV, or by 0.3 for an early metal's d and 0.7 for a metal's p."}, "notes": ["Our DFT code projects the states on free atoms' orbitals, made orthogonal by Löwdin's method, and our own script averages over energy, so counts and shares are approximate.", "A shell's centre is the mean energy of the middle 80% of its filled states, over all its element's atoms, and its marks are the means around their 10% and 90% points. Its count includes its share of the bonds, so a formally empty shell has one too.", "Energies are from the Fermi level, and states are counted down to −12 eV, or −17 for Pb 6s, Pb 6p, Np 6d and Se 4p. A shell may have gaps between its marks, so its centre is a mean and needn't be a level. Weight in a distant band can pull a mark far out, and the centre too.", "In reality the 5f states of Np are much changed by spin–orbit coupling and by correlation, which are left out, so their figures are only a rough guide.", "Densities of states are of both spins, and are converged to about 5%, except beside narrow peaks and in dips. Those at the Fermi level are averaged over about 0.1 eV, so beside a steep edge they take in its tail.", "The rest of the states lies in shells that aren't named, such as most elements' outer s, or in no orbital, as between the atoms. Most metals' empty p shells aren't projected on, so their neighbours' counts and shares take in part of that weight.", "The d shell of Np is wide enough to take in part of the neighbours' states, so its weight in the filled states and at the Fermi level can be too high.", "These states are calculated without spin–orbit coupling, which would split Pb 6p and Se 4p.", "The remaining notes are on the crystal's structure and ground state.", "A partly filled 5f shell has several states in r²SCAN, and a calculation can end in one that is up to 0.1 eV per atom above the lowest, with another gap and another ranking of the magnetic orders.", "The ground state's moments on neptunium are the spins alone, without the orbital moments that spin–orbit coupling brings. The real moments on neptunium, and their order, may be quite different, or they may vanish.", "r²SCAN+rVV10 can give a metal moments that are too large, or that the real one lacks, and can choose the wrong order."], "caution": "The crystal's structure or ground state is in some doubt; see the notes after the results.", "values": {"filled_shells": {"Pb 6s": {"electrons_per_atom": 1.9, "centre_eV": -6.93, "lower_mark_eV": -9.5, "upper_mark_eV": -0.8}, "Pb 6p": {"electrons_per_atom": 1.6, "centre_eV": null, "lower_mark_eV": null, "upper_mark_eV": -1.6}, "Np 6d": {"electrons_per_atom": 2.3, "centre_eV": null, "lower_mark_eV": null, "upper_mark_eV": -1.0}, "Np 5f": {"electrons_per_atom": 3.9, "centre_eV": -0.95, "lower_mark_eV": -1.9, "upper_mark_eV": -0.5}, "Se 4p": {"electrons_per_atom": 4.7, "centre_eV": -2.06, "lower_mark_eV": -3.8, "upper_mark_eV": -0.8}}, "states_at_the_fermi_level_per_eV_per_atom": 0.3, "mean_states_per_eV_per_atom_in_ranges_from_the_fermi_level": {"−1.5 to 0 eV": 0.83, "−0.3 to 0 eV": 0.34, "0 to 0.3 eV": 0.26, "0 to 1.5 eV": 0.28}, "shares_at_the_fermi_level_percent": {"Se 4p": 64, "Pb 6s": 15, "Np 5f": 13, "Np 6d": 4, "Pb 6p": 2, "the rest": 2}, "states_at_the_fermi_level_per_eV_per_atom_of_its_element": {"Pb 6s": 0.27, "Pb 6p": 0.04, "Np 6d": 0.13, "Np 5f": 0.48, "Se 4p": 0.39}}, "structure": {"cell": {"a": 7.185, "b": 12.405, "c": 6.87, "beta": 110.78}, "sites": [["Li", "2a", 0, 0, 0], ["Li", "4g", 0, 0.3275, 0], ["Pb", "4h", 0, 0.1659, 0.5], ["Np", "2d", 0, 0.5, 0.5], ["Se", "4i", 0.2745, 0, 0.7609], ["Se", "8j", 0.247, 0.3425, 0.766]], "relaxed_in": "r²SCAN+rVV10", "starting_structure": "a calculated one from the Alexandria database"}, "ground_state": {"method": "r²SCAN+rVV10", "program": "our DFT code", "energy_above_hull_meV_per_atom": 48, "magnetic_order": "antiferromagnetic", "kind_of_order_is_decided_in_this_method": false}, "notes_on_the_results": {"notes": ["Part of Pb 6p lies far down, among the s bands, which pull its lower mark down to −12.2 eV, and can pull its centre too, which comes out at −3.97 eV, so neither is given as a value.", "Part of Np 6d lies far down, among the s bands, which pull its lower mark down to −12.3 eV, and can pull its centre too, which comes out at −4.05 eV, so neither is given as a value.", "Within 1.5 eV of the Fermi level the density of states, per eV and atom and averaged over about 0.1 eV, is highest (1.30) at −1.05 eV. It stays above half of that from −2.98 to −0.53 eV, which reaches beyond those 1.5 eV. Unaveraged, it is under 0.002, as in a gap or a very light band, from about +0.43 to +1.03 eV.", "The remaining notes are on the crystal's structure and ground state.", "The ground state's Fermi level lies about 0.4 eV below a gap of about 0.6 eV, with 2 holes between them for every 24 atoms. r²SCAN puts the filled 5f levels of neptunium too high and the empty ones too low, which can close a gap.", "Its orders lie further apart than couplings of spins could put them, mostly by their fillings of the 5f orbitals, so the order is in doubt."]}, "run_times": {"this_property": ["Our DFT code, r²SCAN+rVV10 single point with density of states (24 atoms, 90 k-points, 600-point k-mesh for the density of states, spin-polarised): 13 min on 32 vCPUs (Intel Xeon)."]}}